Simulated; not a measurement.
{"formula": "Ga4AsP3", "space_group": "P-43m", "property": "self-trapping of a carrier as a small polaron", "of": {"carrier": "electron"}, "method": {"name": "r²SCAN supercell at one k-point, searched from several distortions in PBEsol, with the carrier's self-interaction avoided by taking its energy from an orbital of the distorted, neutral cell and its forces from a run with a twentieth of it", "program": "VASP 6.6.1, with our DFT code for the permittivities", "known_error": "In 34 cases in oxides and halides, of which only three were free holes, it agreed with measurement on whether a carrier traps itself."}, "notes": ["A starting distortion around a single atom was calculated for Ga, and for no other element.", "The remaining notes are on the crystal's structure and ground state.", "The gap in r²SCAN is typically 20 to 30% too narrow, by our tests."], "values": {"trapping_energy_eV": 0.0}, "structure": {"cell": {"a": 5.505}, "sites": [["Ga", "4e", 0.2542, 0.2542, 0.2542], ["As", "1a", 0, 0, 0], ["P", "3c", 0, 0.5, 0.5]], "relaxed_in": "r²SCAN", "starting_structure": "an ordered model of a disordered alloy, made by putting other elements into a structure from the Materials Project or the Crystallography Open Database and relaxing it with the learned potential PET-OMat"}, "ground_state": {"method": "r²SCAN", "program": "our DFT code", "energy_above_hull_meV_per_atom": 6, "magnetic_order": "none"}, "notes_on_the_results": {"notes": ["The supercell has 48 atoms, and its images lie 9.5 Å apart. In that cell, at one mean-value k-point, away from Γ, VASP relaxed two starting distortions with PBEsol, in which none bound the electron, and then the likeliest of them with r²SCAN. In r²SCAN, at that k-point, the undistorted cell's lowest empty orbital is 77% on Ga, 15% on P and 8% on As, counting only what lies within spheres about the atoms, which would miss much of it if it is s-like.", "No self-trapped electron was found. From the likeliest starting structure it spread too far to count as localised in both functionals, even when the forces that it exerts on the atoms were artificially increased. So the trapping energy is given as 0. A large polaron, wider than the cell, isn't ruled out."]}, "run_times": {"this_property": ["Our DFT code, r²SCAN single point (8 atoms, 54 k-points): 8 s on 4 vCPUs (AMD EPYC).", "Our DFT code, r²SCAN DFPT Γ-point phonons, permittivity and Born charges with their ground state (8 atoms, 5×5×5 k-mesh, 7×7×7 k-mesh for the density and further k-points of its own for the field's response): 32 s on 16 vCPUs (AMD EPYC)."]}}